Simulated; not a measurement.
{"formula": "BiTiSbO6", "space_group": "P312", "property": "quasiparticle band gap", "method": {"name": "G₀W₀ from r²SCAN with the DFT code's correction for the incomplete basis, without phonons or spin–orbit coupling, but for the values that name the coupling", "program": "The DFT code, with the basis correction from", "known_error": "In our tests on 28 compounds of Ti, V or Cr, G₀W₀ from r²SCAN with the basis correction and the self-energy's diagonal alone missed 9 measured band gaps by 0.3 eV on average (by 6% in the median) and by 0.9 at worst, and was too wide in 7 and too narrow in 2. It lay from 0.27 eV below to 2.61 eV above the 19 measured optical gaps, which excitons can lower, and differed from them by 32% in the median. Spin–orbit coupling was included in 24 of those tests."}, "notes": ["For the gap with spin–orbit coupling, each band edge is moved as the coupling moves it in r²SCAN.", "Excitons absorb light below this gap: by some tens of meV in a covalent semiconductor, by up to several tenths of an eV in an oxide, and by 1 to 4 eV where molecular ions or separate groups, such as NO₂⁻ or VO₄³⁻, hold them."], "values": {"band_gap_eV": 3.43, "gap_type": "direct", "valence_top_at": "A", "conduction_bottom_at": "A", "least_direct_gap_eV": 3.43, "numerical_error_eV": 0.25, "quasiparticle_weight_at_valence_top": 0.77, "quasiparticle_weight_at_conduction_bottom": 0.75, "gap_between_the_same_states_in_r²SCAN_eV": 2.21, "gap_between_the_same_states_with_bare_exchange_eV": 12.3, "band_gap_with_spin_orbit_eV": 3.31, "least_direct_gap_with_spin_orbit_eV": 3.31}, "structure": {"cell": {"a": 5.231, "c": 4.961}, "sites": [["Bi", "1a", 0, 0, 0], ["Ti", "1d", "1/3", "2/3", 0.5], ["Sb", "1f", "2/3", "1/3", 0.5], ["O", "6l", 0.0022, 0.3715, 0.2825]], "relaxed_in": "r²SCAN", "starting_structure": "a calculated one, made by putting other elements into a structure from the Materials Project or the Crystallography Open Database and relaxing it with the learned potential PET-OMat"}, "ground_state": {"method": "r²SCAN", "program": "dft", "energy_above_hull_meV_per_atom": 27, "band_gap_eV": 2.21, "band_gap_with_spin_orbit_eV": 2.08, "magnetic_order": "none"}, "notes_on_the_results": {"notes": ["On 64 k-points, with the screening and the empty bands cut off at 100 eV, G₀W₀'s gap is an unconverged 3.27 eV between the final edge states. Extrapolating the mesh, from 24 and 64 points, changes that by −0.01 eV. The DFT code's own correction for the incomplete basis, taken from two further runs on that finer mesh, one without it and one with it and with the program's own choice of bands and screening cutoff, changes it by +0.16 eV. The numerical error is about ±0.25 eV, mostly from the basis. The basis's share of that error isn't measured for this crystal, but is taken as 40% of the correction, and at least 0.25 eV.", "The compact d levels of Ti converge very slowly with the basis in GW, so where they form a band edge, the gap rests on the DFT code's correction for that basis, and may be off by a few tenths of an eV. Its accuracy isn't established for Ti, where the error may be larger.", "As is usual, this G₀W₀ takes only the self-energy's diagonal, and linearises the quasiparticle equation. The weights Z are from the runs without the basis correction.", "The DFT code gives the quasiparticle levels and their correction for the basis, and our own scripts extrapolate them in k-points and interpolate them onto a denser mesh of k-points."]}, "run_times": {"this_property": ["G₀W₀@r²SCAN quasiparticle energies with their ground state, 2 runs (9 atoms, 306 bands, 100 eV screening cutoff): 20 s (24 k-points) and 50 s (4×4×4 k-mesh) on 4 vCPUs (Intel Xeon).", "r²SCAN single point with band energies, 2 runs (9 atoms, 96 k-points): 7 s (bands at 1 k-point) and 8 s (bands at 11 k-points) on 4 vCPUs (Intel Xeon).", "G₀W₀@r²SCAN quasiparticle energies without the basis correction, with their ground state (9 atoms, 4×4×4 k-mesh, 306 bands, 100 eV screening cutoff): 1.8 min on 4 vCPUs (Intel Xeon).", "G₀W₀@r²SCAN quasiparticle energies with the basis correction, with their ground state (9 atoms, 4×4×4 k-mesh, 216 bands, 100 eV screening cutoff): 2.1 min on 4 vCPUs (Intel Xeon).", "r²SCAN+SOC single point with band energies (9 atoms, 96 k-points, with a search for the band edges over many further k-points): 17 s on 16 vCPUs (Intel Xeon).", "Together these used 26 vCPU-minutes."]}}